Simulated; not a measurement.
{"formula": "Sr3In9Sn2", "space_group": "Immm", "property": "optical response and colour of a metal", "method": {"name": "r²SCAN", "program": "dft", "known_error": "In our tests on 21 metals, its reflectance near 633 nm missed the measured one by 4 percentage points in the median, but by 19 to 28 in copper, TiN and AuAl₂, and in an earlier test by 38 in VN."}, "notes": ["The spectrum is that of independent particles, without local fields or spin–orbit coupling. The free electrons' damping isn't calculated, but taken as 0.1 eV. The transitions between bands are smeared by 0.1 eV, and their lifetimes, which would smooth peaks and dips, are left out.", "A reflectance is a flat surface's at normal incidence, and the colour is that of its mirror reflection in daylight. They and ε are means over polarisations. The film is free-standing and has that mean ε, and the sunlight is AM1.5G. The sphere is far smaller than the wavelength, and a value for a range is a mean over photon energy. The dip is the lowest clear local minimum from 390 to 750 nm, and its place is only rough.", "The lowest plasmon is taken as the first energy at which ε₁ rises through zero with an ε₂ under 2, or under 5 if that zero is sharp. The strongest peak of energy loss can lie far higher. Over 8 eV ε₁ often grazes zero, so the plasmon can be many eV wide, and another zero could have counted. Its energy hasn't been tested against measurement.", "The remaining notes are on the crystal's structure and ground state.", "r²SCAN puts grey tin, the reference for Sn, about 0.1 eV per atom too far below white tin, the metal (against the real difference in Mehl et al., arXiv:2010.07168). So a metal's formation energy can be about 0.1 eV too high for each Sn atom, as our fit to measured intermetallics also finds, with a wide scatter. That changes its energy above the hull only where elemental Sn is a competing phase."], "values": {"unscreened_plasma_energy_of_free_electrons_eV": 3.94, "least_unscreened_plasma_energy_over_polarisations_eV": 3.76, "polarisation_of_plasmon_and_onset": "none, as they are those of the mean ε", "lowest_plasmon_eV": 11.14, "interband_onset_eV": null, "reflectance_percent": {"450 nm": 68, "550 nm": 64, "633 nm": 62, "650 nm": 63}, "permittivity_at_633_nm": {"ε1": -6.1, "ε2": 24}, "dip_in_reflectance": {"wavelength_nm": 620, "reflectance_percent": 62}, "interband_ε2": {"0.5 eV": 112, "0.75 eV": 74, "1 eV": 41, "1.25 eV": 33, "1.5 eV": 28, "2 eV": 24, "3 eV": 13, "5 eV": 3.3}, "plasmonic_quality_−ε1/ε2_at_633_nm": 0.26, "colour_CIELAB": {"L*": 84, "a*": 0, "b*": -3, "C*": 3}, "sunlight_absorbed_by_an_opaque_piece_percent": 31, "daylight_through_a_10_nm_film_percent": 17, "width_of_hyperbolic_range_eV": 0.0, "absorption_of_a_small_sphere_in_water_um2_per_um3": {"400 to 700 nm": 12, "700 to 1350 nm": 4.0}, "mean_interband_ε2_from_800_to_2500_nm": 53}, "structure": {"cell": {"a": 4.936, "b": 11.291, "c": 14.539}, "sites": [["Sr", "2a", 0, 0, 0], ["Sr", "4i", 0, 0, 0.3154], ["In", "2d", 0.5, 0, 0.5], ["In", "8l", 0, 0.2738, 0.1471], ["In", "8l", 0, 0.374, 0.3374], ["Sn", "4h", 0, 0.209, 0.5]], "relaxed_in": "r²SCAN", "starting_structure": "a calculated one from the Alexandria database"}, "ground_state": {"method": "r²SCAN", "program": "dft", "energy_above_hull_meV_per_atom": 33, "magnetic_order": "none"}, "notes_on_the_results": {"notes": ["The free electrons' plasma energy is 3.94 eV (4.1 along a, 3.8 along b and 3.9 along c). With the transitions between bands, the lowest plasmon lies at 11.14 eV, where the mean ε₁ rises through zero and ε₂, with the free electrons' part, is 0.19.", "The mean ε₂ of the transitions between bands is already over 1 at 0.3 eV, the lowest energy that is looked at, so no onset is given. A clear window, in which it stays under 1 just above the plasmon, is looked for only where the plasmon lies under 5 eV.", "At 633 nm, depending on the polarisation, it reflects 63% along a, 61% along b and 62% along c, a contrast of 2 points.", "The absorption of a small sphere of it in water has no strong, clear peak between 0.5 and 5 eV, but rises to 131 μm² per μm³ by 5 eV. The sphere's plasmon needs ε₁ near −3.5 and a small ε₂.", "From 1.18 eV to 1.65 eV, ε₁ is negative for one polarisation and positive for another. But to count as hyperbolic it has to be larger in size than ε₂ in both, and no such range is 0.05 eV wide. Within that stretch it comes nearest at 1.36 eV, where ε is −20 + 29i along a, 4.6 + 33i along b and −24 + 34i along c."]}, "run_times": {"this_property": ["r²SCAN single point with independent-particle optics (14 atoms, 135 k-points, 214 bands, k·p interpolation between the k-points): 5.1 min on 4 vCPUs (Intel Xeon)."]}}